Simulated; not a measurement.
{"formula": "Ca2PdO4", "space_group": "Pbam", "property": "surface energy and band edges", "of": {"face": "(0 1 0)", "terminations": ["Ca, with O at 0.12 Å beneath it as cut", "O, with Pd at 0.46 Å beneath it as cut"]}, "method": {"name": "r²SCAN on a slab, with HSE06 for the band edges that are marked so", "program": "dft", "known_error": "In our tests on ten faces, ionisation energies were on average 0.4 eV off in HSE06 and 0.8 in r²SCAN, and up to 1.1 and 1.7 too low (MgO), and seven faces' affinities 0.3 and 0.4 eV off on average, and up to 0.9 and 1.2; the surface energy is untested."}, "notes": ["The band edges are the crystal's own, and leave out the face's states in the gap, which either side may hold.", "The cut breaks 16.3 Ca–O (2.48 to 2.62 Å) and 5.4 Pd–O (2.01 Å) bonds per nm², for the two new faces together.", "The slab's two sides differ, so its energy and stress are their means, and any pair of numbers is in the order of the terminations.", "The slab is bare and stoichiometric. A learned potential (PET-OMat) chose its cut and starting positions, from which r²SCAN relaxed it, with its middle held. A reconstruction may have been missed."], "caution": "The crystal's structure or ground state is in some doubt; see the notes after the results.", "values": {"mean_surface_energy_J_per_m2": 1.37, "ionisation_energy_eV": [4.48, 6.48], "electron_affinity_eV": [3.41, 5.4], "ionisation_energy_hse06_eV": [5.55, 7.43], "electron_affinity_hse06_eV": [3.11, 4.99], "filled_surface_states_above_valence_top_eV": 0.23, "mean_tensile_surface_stress_averaged_over_directions_N_per_m": -0.4, "outer_atoms_move_out_from_slab_middle_A": [{"Ca": -0.17}, {"O": -0.1}]}, "structure": {"cell": {"a": 5.756, "b": 9.422, "c": 3.204}, "sites": [["Ca", "4g", 0.0825, 0.3151, 0], ["Pd", "2b", 0, 0, 0.5], ["O", "4g", 0.213, 0.0488, 0], ["O", "4h", 0.1334, 0.8029, 0.5]], "relaxed_in": "r²SCAN", "starting_structure": "a calculated one from the Open Quantum Materials Database", "slab": {"atoms": 42, "thickness_A": 28.3, "surface_cell": {"a": 3.2, "b": 5.76, "gamma": 90.0}}}, "ground_state": {"method": "r²SCAN", "program": "dft", "energy_above_hull_meV_per_atom": 0, "magnetic_order": "none"}, "notes_on_the_results": {"notes": ["The remaining notes are on the crystal's structure and ground state.", "In our tests on compounds of Rh, Ir, Pd, Pt or Au with oxygen or a halogen, so narrow a gap in r²SCAN was typically 45 to 65% narrower than HSE06's, which may itself be too wide."]}, "run_times": {"this_property": ["The learned potential PET-OMat, first guess at the structure, which DFT may not use (14 atoms): 5 s on 4 vCPUs (AMD EPYC).", "The learned potential PET-OMat, screening and relaxations of candidate slabs, 3 runs (at most 128 atoms): from 93 s (1 face) to 5.0 min (13 faces) on 16 vCPUs (AMD EPYC), summing to 8.9 min.", "r²SCAN single point, 9 runs: from 16 s (42 atoms, 28 k-points, cell with vacuum) to 8.9 min (140 atoms, 36 k-points, cell with vacuum) on 16 vCPUs, summing to 17 min.", "r²SCAN single point, 5 runs: from 14 s (14 atoms, 84 k-points) to 81 s (42 atoms, 10 k-points, cell with vacuum) on 4 vCPUs (Intel Xeon), summing to 3.0 min.", "r²SCAN relaxation in a fixed cell, 7 runs (cell with vacuum): from 25 s (28 atoms, 15 k-points, 5 steps) to 9.8 min (140 atoms, 18 k-points, 6 steps) on 16 vCPUs (Intel Xeon), summing to 17 min.", "r²SCAN single point with band energies, 2 runs (cell with vacuum): 99 s (42 atoms, 45 k-points, bands at 37 k-points) and 1.8 min (70 atoms, 27 k-points, bands at 23 k-points) on 16 vCPUs (Intel Xeon).", "r²SCAN single point with band energies, 2 runs (14 atoms, bands at 1 k-point): 14 s (48 k-points) and 17 s (135 k-points) on 4 vCPUs (Intel Xeon).", "HSE06 single point with band energies (14 atoms, 135 k-points, bands at 3 k-points): 41 s on 16 vCPUs (Intel Xeon).", "HSE06 single point, 3 runs (cell with vacuum): from 23 s (28 atoms, 15 k-points) to 27 min (84 atoms, 8 k-points) on 16 vCPUs, summing to 30 min.", "Together these used 21 vCPU-hours.", "These runs were for 3 cuts of its faces together."]}}